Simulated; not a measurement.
{"material": "amorphous SiO₂/largely crystalline HfO₂ with an oxide layer of Sn, at 10.9×10¹⁴ cations/cm²", "family": "thinner and thicker dipole layers between amorphous silica and largely crystalline hafnia", "design": {"dopant": "Sn", "codopant": null, "share": 50, "cations": 12}, "added_cations_1e14_per_cm2": {"Sn": 10.88}, "method": "Learned potentials made this structure. NEP89 quenched the two films, and PET-MAD relaxed them, and then, with every mass set to 25 u, melted the middle of the stack at 5000 K, held it at 3200 K for 4.5 ps, cooled it to 1400 K in 9 ps and then to 100 K, and relaxed it. r²SCAN at 500 eV (PAW, Γ point, dipole correction) then relaxed it for up to 12 steps, towards 0.12 eV/Å. Atoms tagged 0 stayed where the potentials put them, and those tagged 2 moved as one body. The undoped stacks' and crystalline oxides' values were calculated beforehand in the DFT code, with the same PAW files. A threshold shift is the vacuum step of a blank, which is the same stack with a layer of HfO₂, less this stack's. The blank's layer has as many cations as this one. What HSE06 adds to the blank is taken from a blank with eight. No cell was tested for whether bonds still join the silica to the hafnia.", "check_against_measurements": "At this dose the method failed its check. With La, Al and Y, mean shifts from the blank were 0.37 V off, where predicting no shift gives 0.29, though the three came out in the measured order. From the stack with no layer, which wasn't the check's zero, they were 0.20 V off. The measured values were interpolated or scaled from other doses, and the other elements and quantities are unchecked at this one. No measured shift was compared for Sn.", "limits": "There is no silicon channel, gate metal or fixed charge, and the layer was put at the interface by hand. The potentials have no explicit long-range electrostatics. PET-MAD's energies favour large dipoles more than r²SCAN's do, so it probably exaggerates differences between layers. The slab's free faces can set its gap. The melt's height is fixed by an assumed volume for each oxide, which the added thickness mostly repeats.", "note": "This is one small glass. Its step scatters from glass to glass by 0.6 to 1.2 V, depending on the layer, so only the mean of many is a prediction. A state's shares are as the DFT code divides it among the atoms, and another division would give other shares.", "zero_of_the_shifts": "The blank only adds HfO₂ to HfO₂, which should shift nothing, yet its vacuum step lies 0.41 ± 0.05 V from that of the stack with no layer, for an unknown cause. So the zero of these shifts is unsure by about that much, and those from the blank were mostly more negative than the measured ones.", "threshold_shift_of_all_cells_V": {"mean": 0.073, "standard_error": 0.07, "cells": 122, "mean_from_the_stack_with_no_layer": 0.473}, "r2SCAN": {"vacuum_step_hafnia_less_silica_eV": -2.566, "slab_gap_eV": 1.921, "highest_filled_state_shares": {"Si": 0.01, "O": 0.97, "Hf": 0.0, "Sn": 0.02}, "lowest_empty_state_shares": {"Si": 0.02, "O": 0.58, "Hf": 0.01, "Sn": 0.39}, "threshold_shift_V": 0.804, "largest_force_left_eV_per_angstrom": 1.448, "dopants": {"Sn": {"effective_coordination_number": 4.92, "oxygen_bond_angstrom": 2.046, "share_of_its_oxygens_on_Si": 0.3, "share_of_its_oxygens_on_Hf": 0.48}}, "Si_O_Si_bridges": 41, "oxygens_on_one_Si": 14, "O_O_bonds": 0}, "structure_from_the_learned_potentials": {"cell_angstrom": [10.5, 10.5, 31.0], "elements": "Si O O Si O O O O O O O O O O Si O O O O Si O Si O Si O O O Si O O Si O Si Si O O O O O Si O O Si Si Si Si Si O O O O O O Si Si O O O Si Si Si Si O O O O O O Si Si O O O O Hf O O Hf Hf O O Hf O O O O O Hf Hf O O Hf Hf O O Hf O O O O O Hf O O O Hf Hf Hf O O Hf O O O Hf O O O O O O O O Hf O Hf Hf Hf Hf O O O O O O O O Hf Hf Hf Hf O O O O O Sn O O O Sn Sn Sn Sn O O O O O O O O Sn Sn Sn O Sn Sn O O O O O O Sn O O O Sn O", "tags": "100111110011010010000000101011011001100100010100000110010011110011111001221221222221111112221121211121212221121212221122112211212111221212221111111111111111111111111111111111111111", "positions_angstrom": [[5.968, 5.543, 9.96], [6.033, 1.217, 6.47], [3.886, 8.082, 8.786], [4.152, 5.187, 17.159], [1.077, 9.649, 11.251], [9.421, 7.998, 10.504], [10.339, 0.686, 9.614], [6.731, 4.229, 10.528], [4.447, 2.524, 8.197], [1.002, 2.716, 5.434], [3.648, 1.978, 14.801], [6.751, 1.697, 10.332], [8.086, 0.843, 8.156], [0.271, 4.423, 12.701], [3.244, 1.565, 8.727], [6.092, 9.52, 8.002], [3.92, 4.069, 18.344], [9.304, 9.105, 8.205], [6.905, 5.936, 6.199], [1.547, 9.244, 6.037], [5.449, 5.414, 8.449], [9.769, 4.477, 8.666], [0.288, 3.91, 7.566], [2.596, 6.413, 6.16], [4.616, 2.556, 11.979], [10.462, 9.365, 5.758], [8.088, 10.059, 10.437], [6.982, 0.121, 7.173], [0.643, 2.612, 14.891], [4.757, 5.658, 11.022], [2.14, 1.703, 6.048], [8.487, 2.796, 11.9], [6.288, 7.45, 13.358], [4.805, 9.402, 8.974], [7.857, 9.764, 6.104], [8.812, 3.279, 9.276], [3.762, 8.004, 15.755], [8.753, 5.523, 7.976], [1.642, 5.239, 5.562], [0.995, 0.746, 10.782], [5.622, 3.816, 6.298], [9.032, 7.354, 6.141], [8.516, 5.862, 6.412], [6.702, 0.202, 10.953], [4.952, 2.414, 6.646], [0.471, 8.171, 10.956], [9.152, 8.893, 6.57], [4.192, 6.049, 6.141], [2.104, 0.169, 5.496], [2.278, 7.878, 5.455], [9.487, 4.816, 5.551], [2.369, 1.434, 10.149], [1.429, 7.653, 9.806], [5.515, 5.344, 6.813], [2.284, 7.912, 8.538], [5.413, 9.817, 10.464], [2.138, 6.531, 7.715], [2.01, 1.713, 7.684], [9.009, 10.417, 9.13], [10.34, 5.532, 11.632], [8.112, 7.205, 11.055], [7.76, 2.989, 10.492], [3.814, 0.082, 8.564], [1.738, 9.137, 7.641], [10.499, 5.111, 10.028], [0.573, 1.51, 12.122], [7.063, 6.757, 9.905], [4.747, 10.309, 14.774], [3.907, 8.882, 14.433], [0.465, 4.179, 5.976], [3.65, 2.209, 5.699], [2.31, 10.254, 16.685], [7.413, 10.1, 25.5], [2.165, 3.089, 25.517], [9.971, 7.757, 18.386], [2.166, 10.093, 25.505], [4.609, 6.586, 25.566], [7.569, 8.188, 21.299], [6.038, 3.089, 24.026], [9.853, 3.093, 25.563], [7.413, 3.096, 25.494], [0.793, 10.094, 24.034], [9.854, 6.596, 25.557], [6.131, 8.297, 19.837], [6.576, 10.126, 21.75], [2.348, 2.301, 16.826], [0.986, 3.044, 22.034], [3.032, 8.407, 17.559], [1.853, 4.755, 21.381], [2.165, 6.596, 25.516], [4.609, 3.084, 25.561], [0.795, 3.095, 24.043], [5.739, 3.003, 18.627], [8.682, 8.118, 16.932], [10.178, 4.844, 23.748], [5.058, 10.189, 19.718], [2.201, 8.341, 23.554], [1.207, 10.092, 21.859], [8.544, 6.454, 21.201], [7.692, 3.342, 17.729], [7.45, 8.343, 23.549], [2.169, 8.15, 21.319], [10.176, 8.345, 23.742], [3.134, 4.611, 13.46], [2.204, 4.846, 23.561], [8.708, 8.344, 25.131], [3.457, 1.336, 25.139], [7.448, 1.467, 21.406], [3.888, 0.153, 21.223], [7.451, 4.851, 23.545], [2.444, 1.45, 21.523], [4.608, 10.086, 25.564], [3.289, 6.263, 21.019], [9.854, 10.094, 25.557], [8.704, 1.344, 25.128], [7.448, 1.344, 23.542], [3.55, 8.485, 19.728], [6.06, 6.629, 21.852], [10.177, 1.347, 23.744], [4.922, 1.337, 23.742], [0.983, 4.387, 19.582], [3.148, 3.209, 20.737], [4.927, 4.84, 23.751], [3.457, 8.336, 25.139], [6.367, 3.114, 21.969], [7.325, 4.914, 21.377], [8.705, 4.844, 25.131], [10.458, 10.318, 20.077], [6.039, 10.09, 24.031], [4.087, 1.589, 18.7], [5.736, 2.1, 16.728], [1.004, 6.58, 21.941], [2.201, 1.349, 23.554], [4.925, 8.338, 23.748], [9.436, 5.856, 18.258], [7.415, 6.595, 25.51], [6.075, 3.184, 14.056], [0.796, 6.594, 24.039], [6.044, 6.59, 24.036], [3.46, 4.837, 25.144], [2.211, 2.911, 18.793], [1.202, 7.744, 17.416], [6.408, 1.348, 19.662], [4.162, 6.602, 18.007], [9.566, 9.191, 13.017], [10.232, 10.283, 15.251], [6.977, 3.56, 15.795], [7.265, 8.029, 14.596], [4.848, 8.189, 13.318], [8.45, 3.534, 20.393], [0.614, 0.987, 16.66], [2.422, 3.564, 14.942], [4.012, 0.936, 16.642], [4.909, 4.472, 12.635], [6.022, 4.931, 19.752], [8.412, 4.84, 15.289], [4.674, 9.807, 17.741], [6.113, 5.862, 13.504], [8.894, 8.889, 19.968], [5.642, 4.84, 16.657], [7.142, 7.988, 12.085], [0.168, 2.654, 17.848], [4.912, 6.672, 19.964], [0.588, 8.703, 14.248], [5.116, 1.468, 13.519], [8.756, 5.915, 11.816], [9.444, 3.961, 18.718], [8.382, 10.317, 14.067], [1.498, 1.252, 19.76], [10.299, 10.329, 18.093], [6.69, 0.289, 12.657], [0.656, 6.954, 12.045], [8.501, 1.762, 14.501], [10.42, 6.981, 14.813], [8.601, 6.768, 15.548], [0.864, 8.42, 19.915], [2.421, 9.184, 13.811], [2.881, 5.044, 16.197], [9.942, 2.707, 13.225], [9.257, 0.96, 21.083]]}, "structure_after_r2SCAN": {"cell_angstrom": [10.5, 10.5, 31.0], "elements": "Si O O Si O O O O O O O O O O Si O O O O Si O Si O Si O O O Si O O Si O Si Si O O O O O Si O O Si Si Si Si Si O O O O O O Si Si O O O Si Si Si Si O O O O O O Si Si O O O O Hf O O Hf Hf O O Hf O O O O O Hf Hf O O Hf Hf O O Hf O O O O O Hf O O O Hf Hf Hf O O Hf O O O Hf O O O O O O O O Hf O Hf Hf Hf Hf O O O O O O O O Hf Hf Hf Hf O O O O O Sn O O O Sn Sn Sn Sn O O O O O O O O Sn Sn Sn O Sn Sn O O O O O O Sn O O O Sn O", "tags": "100111110011010010000000101011011001100100010100000110010011110011111001221221222221111112221121211121212221121212221122112211212111221212221111111111111111111111111111111111111111", "positions_angstrom": [[6.046, 5.667, 9.909], [6.033, 1.217, 6.47], [3.886, 8.082, 8.786], [3.953, 5.859, 16.972], [1.156, 9.67, 11.298], [9.483, 8.128, 10.593], [10.372, 0.653, 9.616], [6.72, 4.322, 10.519], [4.447, 2.524, 8.197], [1.002, 2.716, 5.434], [3.707, 2.482, 14.704], [6.679, 1.767, 10.289], [8.086, 0.843, 8.156], [0.26, 4.414, 12.665], [3.244, 1.565, 8.727], [6.092, 9.52, 8.002], [3.931, 4.667, 18.118], [9.304, 9.105, 8.205], [6.905, 5.936, 6.199], [1.547, 9.244, 6.037], [5.449, 5.414, 8.449], [9.769, 4.477, 8.666], [0.288, 3.91, 7.566], [2.596, 6.413, 6.16], [4.581, 2.834, 11.953], [10.462, 9.365, 5.758], [8.089, 10.154, 10.458], [6.982, 0.121, 7.173], [0.612, 2.913, 14.81], [4.878, 5.954, 10.995], [2.14, 1.703, 6.048], [8.426, 2.867, 11.856], [6.338, 7.694, 13.372], [4.805, 9.402, 8.974], [7.857, 9.764, 6.104], [8.78, 3.289, 9.245], [3.872, 8.535, 15.872], [8.753, 5.523, 7.976], [1.642, 5.239, 5.562], [1.031, 0.738, 10.778], [5.622, 3.816, 6.298], [9.032, 7.354, 6.141], [8.516, 5.862, 6.412], [6.676, 0.274, 10.933], [4.952, 2.414, 6.646], [0.55, 8.189, 11.036], [9.152, 8.893, 6.57], [4.192, 6.049, 6.141], [2.104, 0.169, 5.496], [2.278, 7.878, 5.455], [9.487, 4.816, 5.551], [2.395, 1.454, 10.16], [1.447, 7.692, 9.823], [5.515, 5.344, 6.813], [2.284, 7.912, 8.538], [5.419, 9.84, 10.453], [2.138, 6.531, 7.715], [2.01, 1.713, 7.684], [9.019, 10.422, 9.132], [10.358, 5.549, 11.603], [8.175, 7.284, 11.044], [7.709, 3.044, 10.444], [3.814, 0.082, 8.564], [1.738, 9.137, 7.641], [10.498, 5.098, 10.012], [0.587, 1.528, 12.099], [7.174, 6.847, 9.838], [4.795, 10.752, 14.768], [4.01, 9.288, 14.468], [0.465, 4.179, 5.976], [3.65, 2.209, 5.699], [2.343, 10.896, 16.696], [7.412, 10.773, 25.26], [2.164, 3.762, 25.277], [10.008, 8.664, 18.001], [2.164, 10.766, 25.265], [4.608, 7.259, 25.326], [7.637, 8.826, 21.067], [6.036, 3.762, 23.786], [9.852, 3.766, 25.323], [7.412, 3.769, 25.253], [0.791, 10.767, 23.794], [9.853, 7.269, 25.317], [6.248, 8.899, 19.591], [6.616, 10.784, 21.475], [2.326, 2.894, 16.688], [0.981, 3.726, 21.789], [3.025, 9.111, 17.566], [1.803, 5.451, 21.14], [2.164, 7.269, 25.276], [4.608, 3.757, 25.321], [0.794, 3.768, 23.802], [5.692, 3.653, 18.577], [8.891, 8.904, 16.406], [10.177, 5.516, 23.508], [5.115, 10.871, 19.644], [2.2, 9.014, 23.314], [1.195, 10.703, 21.598], [8.58, 7.096, 21.008], [7.506, 4.198, 17.607], [7.448, 9.016, 23.309], [2.166, 8.802, 21.103], [10.175, 9.018, 23.502], [3.192, 5.068, 13.416], [2.203, 5.519, 23.321], [8.706, 9.017, 24.891], [3.456, 2.009, 24.899], [7.497, 2.142, 21.196], [3.916, 0.847, 21.128], [7.45, 5.524, 23.304], [2.48, 2.177, 21.277], [4.607, 10.759, 25.324], [3.288, 6.928, 20.889], [9.853, 10.767, 25.316], [8.703, 2.017, 24.888], [7.447, 2.017, 23.302], [3.72, 9.134, 19.717], [6.088, 7.307, 21.636], [10.176, 2.02, 23.504], [4.92, 2.01, 23.502], [0.929, 5.156, 19.31], [3.125, 3.94, 20.504], [4.926, 5.513, 23.511], [3.456, 9.009, 24.899], [6.376, 3.77, 21.707], [7.344, 5.575, 21.156], [8.704, 5.516, 24.891], [10.516, 11.016, 19.869], [6.038, 10.763, 23.791], [4.081, 2.212, 18.637], [5.645, 2.854, 16.676], [0.957, 7.3, 21.669], [2.2, 2.022, 23.314], [4.924, 9.01, 23.508], [9.316, 6.629, 17.707], [7.413, 7.268, 25.27], [6.174, 3.509, 13.933], [0.794, 7.267, 23.799], [6.042, 7.263, 23.796], [3.459, 5.51, 24.904], [2.129, 3.635, 18.552], [1.201, 8.533, 16.904], [6.466, 1.988, 19.469], [3.902, 7.174, 17.993], [9.766, 9.028, 13.297], [10.501, 10.738, 15.098], [6.734, 4.301, 15.642], [7.372, 8.313, 14.541], [4.956, 8.523, 13.411], [8.482, 4.258, 20.131], [0.616, 1.563, 16.434], [2.337, 4.021, 14.798], [4.021, 1.563, 16.554], [4.935, 4.744, 12.551], [5.989, 5.614, 19.575], [8.358, 5.243, 15.174], [4.68, 10.441, 17.678], [6.063, 6.124, 13.599], [9.077, 9.479, 19.787], [5.395, 5.742, 16.239], [7.172, 8.078, 12.042], [0.083, 3.307, 17.661], [4.918, 7.345, 19.816], [0.83, 8.921, 14.704], [5.232, 1.773, 13.45], [8.78, 5.973, 11.793], [9.376, 4.72, 18.389], [8.497, 10.238, 14.089], [1.494, 1.947, 19.541], [10.237, 10.9, 17.874], [6.638, 0.416, 12.616], [0.721, 6.894, 12.015], [8.479, 1.696, 14.336], [10.68, 7.071, 14.91], [8.839, 7.08, 15.533], [1.163, 9.14, 19.395], [2.528, 9.459, 13.846], [2.602, 5.555, 16.14], [9.901, 2.688, 13.123], [9.302, 1.652, 20.824]]}, "run_times": ["melt and quench of 2 cells with the learned potential PET-MAD, 64 runs (180 atoms): 2,368 to 6,278 s each on 4 vCPUs (AMD EPYC, Intel Xeon).", "r²SCAN relaxation, 126 runs (180 atoms): 95 to 953 s each on 16 vCPUs (AMD EPYC, Intel Xeon).", "HSE06 single point, 4 runs (180 atoms): 495 to 912 s each on 16 vCPUs (AMD EPYC, Intel Xeon)."]}